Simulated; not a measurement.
{"formula": "Ca2FeMoO6", "space_group": "P2_1/c", "property": "surface energy and band edges", "of": {"face": "(0 0 1)", "terminations": ["2 O, with FeMo at 0.38 Å beneath it as cut", "Ca2O2, with 2 O at 1.53 Å beneath it as cut"]}, "method": {"name": "r²SCAN+U (U = 2.5 eV on Fe and 2.7 eV on Mo) on a slab, with HSE06 for the band edges that are marked so", "program": "dft", "known_error": "Magnets with a gap are untested, and on ten faces of other crystals ionisation energies were on average 0.8 eV too low in r²SCAN and 0.4 eV off in HSE06, and up to 1.7 and 1.1 too low. No slab in those tests had a U."}, "notes": ["Those differ slightly, which adds to the error of any difference between the runs, and can by itself fail a check.", "The slab was started in the crystal's magnetic order, and no other was tried at the face.", "The band edges are the crystal's own, and leave out the face's states in the gap, which either side may hold.", "The moments are sizes, for each element's outermost atoms, however deep those lie. Each is within a sphere whose radius is about 0.4 of its atom's shortest bond, so a change in that bond at the face changes the value by that alone.", "The cut breaks 19.6 Ca–O (2.34 to 2.72 Å), 3.3 Fe–O (2.05 Å) and 3.3 Mo–O (1.93 Å) bonds per nm², for the two new faces together.", "The slab's two sides differ, so its energy and stress are their means, and any pair of numbers is in the order of the terminations.", "The slab is bare and stoichiometric. A learned potential (PET-OMat) chose its cut and starting positions, from which r²SCAN+U relaxed it, with its middle held. A reconstruction may have been missed.", "The remaining notes are on the crystal's structure and ground state.", "A real form can lie above another if it is made at high pressure or temperature. DFT can also misrank two forms, as r²SCAN puts rutile above anatase, and hcp Co above bcc.", "In our tests on oxides, the gap in r²SCAN with a U missed measured ones by 0.5 eV on average, and was about as often too wide as too narrow.", "r²SCAN+U can choose the wrong magnetic order, or give one to a crystal that really has none."], "caution": "Some of these results are doubtful; see the notes after them.", "structure": {"cell": {"a": 5.423, "b": 5.644, "c": 9.304, "beta": 124.87}, "sites": [["Ca", "4e", 0.2318, 0.0603, 0.7473], ["Fe", "2a", 0, 0, 0], ["Mo", "2d", 0.5, 0, 0.5], ["O", "4e", 0.1668, 0.1869, 0.453], ["O", "4e", 0.2652, 0.7174, 0.4483], ["O", "4e", 0.3543, 0.0297, 0.2571]], "relaxed_in": "r²SCAN+U (U = 2.5 eV on Fe and 2.7 eV on Mo)", "starting_structure": "a measured one from the Crystallography Open Database", "slab": {"atoms": 120, "thickness_A": 22.9, "surface_cell": {"a": 5.64, "b": 10.85, "gamma": 90.0}}}, "values": {"mean_surface_energy_J_per_m2": 1.19, "ionisation_energy_eV": [4.85, 3.07], "electron_affinity_eV": [3.9, 2.12], "ionisation_energy_hse06_eV": [5.02, 3.19], "electron_affinity_hse06_eV": [3.74, 1.91], "filled_surface_states_above_valence_top_eV": 0.18, "mean_tensile_surface_stress_averaged_over_directions_N_per_m": 1.0, "outer_atoms_move_out_from_slab_middle_A": [{"O": {"least": -0.06, "greatest": 0.12}}, {"O": 0.0, "Ca": -0.23}], "moment_within_spheres_of_topmost_atoms_μB": [{"Fe": 3.38}, {"Fe": 3.37}], "their_moment_within_spheres_in_the_crystal_μB": [{"Fe": 3.45}, {"Fe": 3.45}]}, "ground_state": {"method": "r²SCAN+U", "program": "dft", "energy_above_hull_meV_per_atom": 15, "magnetic_order": "antiferromagnetic"}, "notes_on_the_results": {"notes": ["In HSE06 the crystal and the slab may have their open shells in different states, so its band edges are less sure.", "In the slab's middle, the orbitals that have a U started from the crystal's own filling. Near its faces they went on from a thinner slab's, which had started from that too. The free atoms were slightly shaken. Some or all of the outer Fe ions ended in another filling than the crystal's. The outer ions' other fillings weren't searched, and one may lie lower.", "The remaining notes are on the crystal's structure and ground state.", "Another structure of this formula, one from the Materials Project in space group P2_1/c too, with much the same sites but 2% smaller in volume, lies 11 meV per atom below the crystal."]}, "run_times": {"this_property": ["The learned potential PET-OMat, first guess at the structure, which DFT may not use (40 atoms): 9 s on 4 vCPUs (AMD EPYC).", "The learned potential PET-OMat, screening and relaxations of candidate slabs, 4 runs: from 90 s (at most 96 atoms, 1 face) to 11 min (at most 200 atoms, 9 faces) on 16 vCPUs, summing to 17 min.", "r²SCAN+U relaxation in a fixed cell, 6 runs (spin-polarised): from 4.7 min (40 atoms, 75 k-points, 7 steps) to 13 min (120 atoms, 12 k-points, cell with vacuum, 6 steps) on 16 vCPUs, summing to 54 min.", "r²SCAN+U single point, 9 runs (spin-polarised): from 28 s (40 atoms, 70 k-points) to 10 min (120 atoms, 15 k-points, cell with vacuum) on 16 vCPUs, summing to 32 min.", "r²SCAN+U relaxation in a fixed cell, with its SCF unconverged (80 atoms, 12 k-points, spin-polarised, cell with vacuum): 38 min on 16 vCPUs (AMD EPYC).", "r²SCAN+U relaxation in a fixed cell (80 atoms, 12 k-points, spin-polarised, cell with vacuum, 8 steps): 2.1 h on 32 vCPUs (AMD EPYC).", "r²SCAN+U single point with band energies, 3 runs (spin-polarised): from 16 s (40 atoms, 18 k-points, bands at 1 k-point) to 15 min (120 atoms, 15 k-points, bands at 22 k-points, cell with vacuum) on 16 vCPUs (AMD EPYC), summing to 16 min.", "HSE06 single point with band energies (40 atoms, 18 k-points, bands at 4 k-points, spin-polarised): 2.0 min on 32 vCPUs (AMD EPYC).", "PBEsol+U single point (40 atoms, 9 k-points, spin-polarised): 18 s on 4 vCPUs (Intel Xeon 6975P-C).", "PBEsol+U single point (40 atoms, 9 k-points, spin-polarised): 11 s on 16 vCPUs (Intel Xeon).", "PBEsol+U search for the lowest filling of the orbitals (40 atoms, 9 k-points, spin-polarised, light settings): 90 s on 4 vCPUs (AMD EPYC 9R45).", "HSE06 single point with band energies (40 atoms, 18 k-points, bands at 4 k-points, spin-polarised): 10 min on 32 vCPUs (AMD EPYC).", "HSE06 single point, with its SCF unconverged (80 atoms, 6 k-points, spin-polarised, cell with vacuum): 10 min on 32 vCPUs (AMD EPYC).", "HSE06 single point (80 atoms, 6 k-points, spin-polarised, cell with vacuum): 4.9 h on 32 vCPUs (AMD EPYC).", "Together these used 279 vCPU-hours.", "These runs were for 3 cuts of its faces together."]}}